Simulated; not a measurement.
{"formula": "MgSnSb2", "space_group": "I-42d", "property": "point defect", "of": {"defect": "C on Sb's site"}, "method": {"name": "r²SCAN+rVV10 supercell at one k-point, searched from several starting structures in PBEsol, corrected for its size, and set against HSE06's band edges", "program": "VASP 6.6.1, with our DFT code for the band edges and the permittivity, and pydefect 0.10.1 for the correction", "known_error": "Twenty-four acceptors' levels were 0.26 eV from measured ones on average, and mostly too deep; formation energies were 0.5 eV off for Schottky and Frenkel pairs, nearly all in halides, and a like calculation of neutral oxygen vacancies was 0.8 eV off."}, "notes": ["Charges from +1 to −1 were calculated, in a supercell of 48 atoms whose images lie 12.2 Å apart. There, at one mean-value k-point, away from Γ, VASP relaxed eleven defect structures with PBEsol, and then, with r²SCAN+rVV10, the best at each charge that the defect held. A relaxation stops, often at its first step in the second functional, once it is predicted to gain under 4 meV more in the first or 8 meV in the second, and that gain is counted. One that runs out of steps may have up to 50 meV left. The size correction (after Kumagai and Oba) uses a static permittivity of 13.3 to 14.1 by axis.", "Only the nearest neighbours are listed, so longer bonds may be left out.", "The remaining notes are on the crystal's structure and ground state.", "Without spin–orbit coupling, a narrow gap in r²SCAN+rVV10 of a compound of Sb, Te, Hg or Tl can be too wide as well as too narrow.", "With spin–orbit coupling a gap in r²SCAN+rVV10 is usually too narrow, so it needn't be nearer the real one than the gap without."], "caution": "Some of these results are doubtful; see the notes after them.", "structure": {"cell": {"a": 6.538, "c": 12.842}, "sites": [["Mg", "4a", 0, 0, 0], ["Sn", "4b", 0, 0, 0.5], ["Sb", "8d", 0.249, 0.25, 0.125]], "relaxed_in": "r²SCAN+rVV10", "starting_structure": "a calculated one, made by putting other elements into a structure from the Materials Project or the Crystallography Open Database and relaxing it with the learned potential PET-OMat"}, "values": {"host_band_gap_eV": 1.02, "stable_charges": [0, -1], "transition_levels": [{"charges": "0/-1", "above_valence_band_eV": 0.02, "below_conduction_band_eV": 1.0, "kind": "shallow acceptor"}], "formation_energy_with_fermi_level_at_valence_band_top_eV": {"0": 3.25, "-1": 3.27}, "formation_energy_with_fermi_level_in_mid_gap_eV": 2.75, "growth_for_these_energies": {"favours_the_defect": "most", "chemical_potentials_from_elements_at_0_K_eV": {"C": 0.0, "Sb": 0.0}, "in_equilibrium_with": ["the phases into which the crystal would decompose, in its place", "elemental C", "elemental Sb"]}}, "ground_state": {"method": "r²SCAN+rVV10", "program": "our DFT code", "energy_above_hull_meV_per_atom": 22, "magnetic_order": "none"}, "notes_on_the_results": {"notes": ["Aligned by the mean electrostatic potential, HSE06's valence-band top lies 0.16 eV below r²SCAN+rVV10's, and its conduction-band bottom 0.08 eV above r²SCAN+rVV10's, whose gap is 0.78 eV with the supercell's settings. These values leave out spin–orbit coupling, which narrows the ground state's gap by 0.18 eV. Unless it is said below, a deep level stays put while those edges move, so its depth changes by that edge's shift.", "The level (0/−1) is shallow: no deeper state of its hole was found by a search that began in PBEsol, and a hydrogen-like model with a calculated band mass of 0.28 free-electron masses binds it by roughly 0.02 eV.", "At a charge of −1, it has 2 Mg at 2.20 Å and 2 Sn at 2.20 Å, where Sb had 2 Mg at 2.81 Å and 2 Sn at 2.82 Å, and 2 Mg atoms have moved 0.7 Å towards the defect's site.", "These energies put the crystal 22 meV per atom above its competing phases of other formulas, which is within the functional's error, so it is taken as level with them, which narrows the chemical potentials' range or fixes them.", "These numbers aren't settled, and are only for information. With the Fermi level at the valence-band top, the formation energy came out at 4.69 eV at a charge of +1."]}, "run_times": {"this_property": ["Our DFT code, r²SCAN single point, 2 runs (8 atoms): 6 s (32 k-points) and 10 s (147 k-points) on 4 vCPUs.", "Our DFT code, r²SCAN single point with band energies, 3 runs (8 atoms, 75 k-points): from 5 s (bands at 4 k-points) to 23 s (bands at 61 k-points) on 4 vCPUs, summing to 37 s.", "Our DFT code, HSE06 single point with band energies (8 atoms, 75 k-points, bands at 2 k-points): 45 s on 16 vCPUs (AMD EPYC).", "Our DFT code, r²SCAN DFPT Γ-point phonons, permittivity and Born charges with their ground state (8 atoms, 75 k-points, further k-points of its own for the field's response): 1.9 min on 4 vCPUs (AMD EPYC 9R45).", "pydefect, finite-size charge corrections, 10 runs: 2 s each on 4 vCPUs (AMD EPYC), summing to 20 s.", "Its runs, timed or not, include those on the perfect crystal, and any on an element, but not those behind its hull of competing phases."]}}